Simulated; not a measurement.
{"formula": "Ba3Cu2Al9", "space_group": "Immm", "property": "optical response and colour of a metal", "method": {"name": "r²SCAN", "program": "dft", "known_error": "In our tests on 21 metals, its reflectance near 633 nm missed the measured one by 4 percentage points in the median, but by 19 to 28 in copper, TiN and AuAl₂, and in an earlier test by 38 in VN."}, "notes": ["The spectrum is that of independent particles, without local fields or spin–orbit coupling. The free electrons' damping isn't calculated, but taken as 0.1 eV. The transitions between bands are smeared by 0.1 eV, and their lifetimes, which would smooth peaks and dips, are left out.", "A reflectance is a flat surface's at normal incidence, and the colour is that of its mirror reflection in daylight. They and ε are means over polarisations. The film is free-standing and has that mean ε, and the sunlight is AM1.5G. The sphere is far smaller than the wavelength, and a value for a range is a mean over photon energy. The dip is the lowest clear local minimum from 390 to 750 nm, and its place is only rough.", "The lowest plasmon is taken as the first energy at which ε₁ rises through zero with an ε₂ under 2, or under 5 if that zero is sharp. The strongest peak of energy loss can lie far higher. Over 8 eV ε₁ often grazes zero, so the plasmon can be many eV wide, and another zero could have counted. Its energy hasn't been tested against measurement."], "caution": "The crystal's structure or ground state is in some doubt; see the notes after the results.", "values": {"unscreened_plasma_energy_of_free_electrons_eV": 2.87, "least_unscreened_plasma_energy_over_polarisations_eV": 2.41, "polarisation_of_plasmon_and_onset": "along a", "lowest_plasmon_eV": 11.59, "interband_onset_eV": null, "reflectance_percent": {"450 nm": 61, "550 nm": 59, "633 nm": 57, "650 nm": 57}, "permittivity_at_633_nm": {"ε1": 1.4, "ε2": 27}, "dip_in_reflectance": {"wavelength_nm": 690, "reflectance_percent": 56}, "interband_ε2": {"0.5 eV": 59, "0.75 eV": 49, "1 eV": 33, "1.25 eV": 27, "1.5 eV": 26, "2 eV": 27, "3 eV": 13, "5 eV": 5.4}, "colour_CIELAB": {"L*": 81, "a*": -1, "b*": -2, "C*": 2}, "sunlight_absorbed_by_an_opaque_piece_percent": 40, "daylight_through_a_10_nm_film_percent": 17, "width_of_hyperbolic_range_eV": 0.0, "absorption_of_a_small_sphere_in_water_um2_per_um3": {"400 to 700 nm": 14, "700 to 1350 nm": 5.0}, "mean_interband_ε2_from_800_to_2500_nm": 37}, "structure": {"cell": {"a": 4.318, "b": 12.032, "c": 12.625}, "sites": [["Ba", "2a", 0, 0, 0], ["Ba", "4i", 0, 0, 0.2916], ["Cu", "4h", 0, 0.2131, 0.5], ["Al", "2d", 0.5, 0, 0.5], ["Al", "8l", 0, 0.303, 0.1061], ["Al", "8l", 0, 0.3052, 0.3193]], "relaxed_in": "r²SCAN", "starting_structure": "a guess, made by putting other elements into a known structure and scaling its cell"}, "ground_state": {"method": "r²SCAN", "program": "dft", "energy_above_hull_meV_per_atom": 96, "magnetic_order": "none"}, "notes_on_the_results": {"notes": ["The free electrons' plasma energy is 2.87 eV (3.3 along a, 2.8 along b and 2.4 along c). The plasmon is given for light polarised along a, where the crystal conducts best. That polarisation's ε₁ first rises through zero at 0.81 eV, but with an ε₂ of 33 that is too damped to count as a plasmon. The lowest zero that is sharp, or has little loss, is the plasmon at 11.59 eV.", "For light polarised along a, the ε₂ of the transitions between bands is already over 1 at 0.3 eV, the lowest energy that is looked at, so no onset is given. A clear window, in which it stays under 1 just above the plasmon, is looked for only where the plasmon lies under 5 eV.", "At 633 nm, by axis, ε is 0.66 + 29i along a, −0.55 + 19i along b and 4.0 + 32i along c. Depending on the polarisation, it reflects 59% along a, 53% along b and 59% along c, a contrast of 6 points.", "The absorption of a small sphere of it in water has no strong, clear peak between 0.5 and 5 eV, but rises to 97 μm² per μm³ by 5 eV. The sphere's plasmon needs ε₁ near −3.5 and a small ε₂.", "From 0.3 eV, the lowest energy that is looked at, to 1.21 eV, ε₁ is negative for one polarisation and positive for another, and that is the widest of several such stretches. But to count as hyperbolic it has to be larger in size than ε₂ in both, and no such range is 0.05 eV wide. Within that stretch it comes nearest at 0.60 eV, where ε is −14 + 43i along a, −3.1 + 58i along b and 12 + 68i along c.", "The remaining notes are on the crystal's structure and ground state.", "The crystal's relaxation moved far from the starting structure."]}, "run_times": {"this_property": ["r²SCAN single point with independent-particle optics (14 atoms, 180 k-points, 90-point k-mesh for the optics, 156 bands, k·p interpolation between the k-points): 2.0 min on 4 vCPUs (AMD EPYC)."]}}